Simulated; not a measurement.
{"formula": "Hf3Si2", "space_group": "P4/mbm", "property": "relaxed structure and ground state", "method": {"name": "optB88-vdW", "program": "VASP 6.6.1", "in_general": "The crystal is relaxed with density functional theory in VASP, a plane-wave PAW code, using optB88-vdW, a nonlocal van der Waals functional, with spin. DFT starts from a learned potential's guess (PET-MAD or PET-OMat) where that lies near the starting structure, and from the starting structure too where the guess goes far. A few collinear magnetic orders are tried wherever a moment survives, and the relaxation keeps the starting symmetry unless such an order lowers it. All this is at 0 K, for perfectly ordered crystals, without zero-point energy, spin–orbit coupling or a Hubbard U. VASP gives the energies, forces and stresses, and our own optimiser moves the atoms and the cell, with the stress corrected for the finite cutoff."}, "values": {"volume_Å3_per_atom": 18.06, "density_g_per_cm3": 10.88, "formation_energy_eV_per_atom": -0.728, "band_gap_eV": 0.0, "magnetic_order": "none"}, "structure": {"cell": {"a": 7.02, "c": 3.666}, "sites": [["Hf", "2a", 0, 0, 0], ["Hf", "4h", 0.174, 0.674, 0.5], ["Si", "4g", 0.3759, 0.8759, 0]], "relaxed_in": "optB88-vdW", "starting_structure": "a calculated one from the Materials Project", "before_relaxation": {"space_group": "P4/mbm", "cell": {"a": 6.99, "c": 3.663}, "sites": [["Hf", "2a", 0, 0, 0], ["Hf", "4h", 0.1732, 0.6732, 0.5], ["Si", "4g", 0.3764, 0.8764, 0]]}}, "notes_on_the_results": {"notes": ["Relaxed Hf₃Si₂: space group P4/mbm, 10 atoms in the primitive cell, 18.06 Å³ per atom, 10.88 g/cm³", "Neighbours: Hf1 has 4 Si at 2.78 Å and 10 Hf (8 at 3.18 and 2 at 3.67 Å). Hf2 has 6 Si (2 at 2.72 and 4 at 2.80 Å) and 11 Hf (4 at 3.18, 1 at 3.45 and 6 at 3.67 Å). Si has 1 Si at 2.46 Å and 8 Hf (2 at 2.72, 2 at 2.78 and 4 at 2.80 Å).", "Formation energy: −0.728 eV per atom, from hcp Hf (space group P6_3/mmc) and Si (space group Fd-3m).", "Magnetism: no moments. No lower state came from starting with parallel spins. The first, coarse run had moments, which died in the relaxation.", "Band gap (optB88-vdW): none, so it is a metal. The density of states at the Fermi level, averaged over about 0.1 eV, is 0.72 per eV per atom."]}, "run_times": {"this_calculation": ["VASP, optB88-vdW single point, 4 runs (10 atoms): from 55 s (24 k-points, spin-polarised, light settings) to 2.0 min (160 k-points, spin-polarised, light settings) on 16 vCPUs (AMD EPYC), summing to 5.8 min.", "The learned potential PET-OMat, finite-difference Hessian to precondition DFT's relaxation, 2 runs (10 atoms): 13 to 14 s each on 4 vCPUs (Intel Xeon).", "VASP, optB88-vdW relaxation, 2 runs (10 atoms, 108 k-points, spin-polarised, 4 steps): 4.6 to 8.0 min each on 16 vCPUs.", "VASP, optB88-vdW single point with band energies (10 atoms, 224 k-points, bands at 74 k-points): 5.1 min on 16 vCPUs (AMD EPYC).", "Together these used 6.3 vCPU-hours."]}}